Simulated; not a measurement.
{"formula": "Cs2Gd4Cu4S9", "space_group": "C2/m", "property": "refractive index and optical absorption", "method": {"name": "r²SCAN by independent particles, moved to HSE06's gap, without excitons, local fields, phonons or spin–orbit coupling", "program": "dft", "known_error": "We have no test on magnets, and in our tests on 54 other crystals with direct gaps over 1.2 eV, it missed the refractive index measured below the gap by 3% on average."}, "notes": ["In a magnet one shift for all transitions is crude, and those within an ion's own shell, which colour many such crystals, are missing. r²SCAN misplaces the f levels of Gd, so the transitions from or to them are unreliable.", "The onsets share the error of HSE06's gap. In our tests on 80 compounds of Cu or Ag, HSE06 missed the measured gap by 0.35 eV on average, and was usually too narrow.", "Coordinates of k are in the reciprocal axes of the conventional cell.", "The remaining notes are on the crystal's structure and ground state.", "r²SCAN can choose the wrong magnetic order, or give one to a crystal that really has none."], "caution": "Some of these results are doubtful; see the notes after them.", "structure": {"cell": {"a": 14.094, "b": 3.998, "c": 16.351, "beta": 108.05}, "sites": [["Cs", "4i", 0.0286, 0, 0.7676], ["Gd", "4i", 0.2293, 0, 0.6016], ["Gd", "4i", 0.3467, 0, 0.9466], ["Cu", "4i", 0.2397, 0, 0.218], ["Cu", "4i", 0.4304, 0, 0.5378], ["S", "2a", 0, 0, 0], ["S", "4i", 0.1415, 0, 0.4276], ["S", "4i", 0.2925, 0, 0.0965], ["S", "4i", 0.3334, 0, 0.7751], ["S", "4i", 0.3966, 0, 0.3832]], "relaxed_in": "r²SCAN", "starting_structure": "a calculated one from the Open Quantum Materials Database"}, "values": {"refractive_index_at_long_wavelengths": 2.5, "electronic_permittivity": 6.25, "refractive_index_at_589_nm": 2.72, "refractive_index_at_589_nm_by_polarisation": {"at 15° from a": 2.65, "along b": 2.72, "at 33° from c": 2.8}, "birefringence_at_long_wavelengths": 0.088, "birefringence_at_589_nm": 0.152, "abbe_number": null, "onset_of_direct_absorption_at_1_per_μm_eV": 2.57, "onset_above_band_gap_eV": 0.89, "onset_of_direct_absorption_at_10_per_μm_eV": 2.96, "direct_absorption_at_589_nm_per_μm": 0.21, "efficiency_of_an_ideal_solar_cell_0.5_μm_thick_by_direct_absorption_percent": 10.2}, "ground_state": {"method": "r²SCAN", "program": "dft", "energy_above_hull_meV_per_atom": 6, "magnetic_order": "antiferromagnetic"}, "notes_on_the_results": {"notes": ["Every transition is moved up by 0.71 eV, which makes the least direct gap 1.75 eV, as in HSE06. The band gap in HSE06 is 1.68 eV, and without phonons nothing is absorbed between the two.", "The transition across r²SCAN's least direct gap, at the zone-boundary point k = (1, 0, −0.5), is forbidden or nearly so: its Kane energy 2|p|²/m is under 0.01 eV. The first transition at that point whose mean Kane energy is 1 eV or more lies 1.90 eV higher.", "Direct absorption that is under 1 per μm, but can still matter in a thick piece, begins at the least direct gap of 1.75 eV.", "The polarisations' onsets lie close together: their spread, from where one reaches 1 per μm to where all do, is 0.07 eV.", "Up to 9 eV, the mean ε₂, smoothed by 0.1 eV, has peaks of 6.1 at 4.2 eV and 6.6 at 8.2 eV.", "Light of 589 nm lies above the direct gap, so the index there is the real part of a complex one, which we haven't tested and which can change fast with the wavelength. The mean index rises by 0.2894 from 656 to 486 nm, for an Abbe number of 6.0, which doesn't count, since the crystal absorbs at or near those wavelengths.", "Sunlight (AM1.5G) offers 23.0 mA/cm² above the band gap of 1.68 eV, of which a film 500 nm thick on a mirror, with no reflection at its front, absorbs 8.2 by direct transitions. With only the radiative loss of a perfect absorber with that gap, a film's efficiency would be 10.2%.", "The remaining notes are on the crystal's structure and ground state.", "At its size, the gap in r²SCAN is typically 20 to 40% too narrow, by our tests, and can be under half the real one."]}, "run_times": {"this_property": ["HSE06 single point with band energies (19 atoms, 24 k-points, bands at 5 k-points, spin-polarised): 74 s on 16 vCPUs (AMD EPYC).", "r²SCAN single point with independent-particle optics (19 atoms, 120 k-points, 60-point k-mesh for the optics, 240 bands, k·p interpolation between the k-points, spin-polarised): 3.9 min on 16 vCPUs (Intel Xeon).", "r²SCAN single point with independent-particle optics (19 atoms, 120 k-points, 1 k-point for the optics, 76 empty bands, spin-polarised): 3.2 min on 16 vCPUs (Intel Xeon).", "Together these used 2.2 vCPU-hours."]}}